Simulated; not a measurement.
{"formula": "PtZnIn", "space_group": "F-43m", "property": "plasma frequency and Fermi velocity", "method": {"name": "r²SCAN", "program": "The DFT code and BoltzTraP2 26.3.1", "known_error": "In our tests on 28 metals, its plasma frequencies missed the measured ones by 13% in the median and were mostly too high, most of all in the magnets Fe and FeSn, at 1.7 and 2.6 times the measured."}, "notes": ["BoltzTraP2 interpolated the bands from 120 irreducible k-points. The sums over the Fermi surface are at 300 K, without spin–orbit coupling. The plasma frequency is Drude's, unscreened. All electrons are taken to have one mean free path λ, which isn't calculated. Correlations that make electrons heavier are left out."], "values": {"plasma_frequency_eV": 7.98, "rms_fermi_velocity_1e5_m_per_s": 11.2, "resistivity_times_mean_free_path_1e-16_ohm_m2": 8.99}, "structure": {"cell": {"a": 6.174}, "sites": [["Pt", "4a", 0, 0, 0], ["Zn", "4c", 0.25, 0.25, 0.25], ["In", "4d", 0.75, 0.75, 0.75]], "relaxed_in": "r²SCAN", "starting_structure": "a calculated one from the Alexandria database"}, "ground_state": {"method": "r²SCAN", "program": "dft", "energy_above_hull_meV_per_atom": 74, "magnetic_order": "none"}, "notes_on_the_results": {"notes": ["On their own k-mesh, these sums have 0.38 states per eV and atom at the Fermi level."]}, "run_times": {"this_property": ["r²SCAN single point with band energies, 3 runs (3 atoms, 9×9×9 k-mesh): from 10 s (bands at 56 k-points) to 17 s (bands at 320 k-points) on 4 vCPUs (Intel Xeon), summing to 39 s.", "BoltzTraP2, band interpolation and Boltzmann transport, 2 runs (3 atoms, 3 bands): 9 s (56 irreducible k-points) and 11 s (120 irreducible k-points) on 4 vCPUs (AMD EPYC).", "Together these used 3.9 vCPU-minutes."]}}